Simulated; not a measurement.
{"material": "amorphous In₈₀Si₂₀ oxide", "family": "amorphous oxide semiconductors", "design": {"base": "In", "second": "Si", "second_percent": 20, "third": null, "third_percent": 0, "fourth": null, "fourth_percent": 0}, "nominal_atomic_percent": {"In": 30.77, "O": 61.54, "Si": 7.69}, "method": "One cell of this glass, which learned potentials quenched from the melt and DFT then relaxed. One cell's values scatter about the glass's. Springs kept the hot anions from pairing. So fast a quench leaves more disorder than a real glass has, and the composition may really crystallise or unmix. VASP then calculated the cells in r²SCAN+rVV10 at one k-point, without spin. A cell counts as relaxed if no force is over 0.15 eV/Å. A learned potential proposes how the ions follow a strain or a field, and directions in which it slides are pinned. That can leave one cell's modulus a fifth too high. The moduli are Voigt's averages, an upper bound. Neighbours are counted within 1.32 times the cation's usual distance to its three nearest anions, and their means are over the cations. The mean bond length averages each kind of bond's median. The formation energy is from the elements' crystals and molecules, whose runs had their own cutoff and k-meshes, with no correction. The electrons' responses are plain r²SCAN's. ε∞ is from our DFT code, by perturbation theory on a 3×3×3 mesh, with the cells as VASP had relaxed them. The ions' part of κ is VASP's, with Born charges from a finite field at one k-point. The spectrum is VASP's, of independent electrons on a 3×3×3 mesh, with the empty bands raised by HSE06's shift. Tauc's line is fitted where α is 30,000 to 200,000 per cm, and no gap is given where it ends well below the cells' lowest transitions. The index is at 633 nm, from our DFT code's ε∞, with that spectrum's dispersion.", "check_against_measurements": {"summary": "Against measurements on dense films and bulk glasses of oxides and oxynitrides, this method's mean error, and its root-mean-square error in a change, were: density 1% low and 5% (45 cases); Young's modulus 18% low and 21% (29 cases); index 1% high and 3% (34 cases); dielectric constant κ 3% low and 37% (76 cases); Tauc gap 13% low and 23% (31 cases, and 1 with no value). Over amorphous materials of all sorts, they were 1% high and 2% for 50 bond lengths, and 1% high and 13% for 53 coordination numbers. No formation energy or thermal conductivity was compared. Those cases had ε∞ from VASP's finite field at one k-point, so the index and κ with our DFT code's ε∞ haven't been compared with measurements.", "properties": {"density": {"bar": "met", "least_change_taken_as_resolved": "12%"}, "Young's modulus": {"bar": "missed, with an error in a change of 21% (23% among films), against a bar of 11% and 64% for predicting no change", "least_change_taken_as_resolved": "26%"}, "refractive index": {"bar": "missed, with an error in a change of 4.1% among films, against a bar of 3.5% and 19% for predicting no change", "least_change_taken_as_resolved": "7%"}, "dielectric constant κ": {"bar": "missed, with an error in a change of 37% (45% among films), against a bar of 15% and 90% for predicting no change", "least_change_taken_as_resolved": "57%"}, "mean bond length": {"bar": "missed, with an error in a change of 2.7% among films, against a bar of 2% and 22% for predicting no change", "least_change_taken_as_resolved": "4%"}, "mean coordination number": {"bar": "missed, with an error in a change of 13% (15% among films), against a bar of 10% and 69% for predicting no change", "least_change_taken_as_resolved": "17%"}}}, "atoms_in_the_cell": {"In": 30, "O": 59, "Si": 7}, "density_g_per_cm3": 6.121, "youngs_modulus_gpa": 104.878, "mean_coordination": 5.351, "mean_bond_length_angstrom": 2.076, "formation_energy_ev_per_atom": -2.047, "static_dielectric_constant": 13.609, "refractive_index": 2.033, "tauc_gap_ev": 2.619, "bulk_modulus_gpa": 108.856, "shear_modulus_gpa": 39.15, "electronic_dielectric_constant": 3.957, "hse06_gap_between_levels_at_gamma_ev": 2.498, "failures": [], "structure_from_the_learned_potential": {"cubic_cell_side_angstrom": 10.79, "positions_angstrom": {"In": [[4.348, 5.741, 1.146], [5.437, 1.35, 3.023], [7.882, 6.848, 6.064], [0.948, 5.376, 6.165], [5.658, 6.256, 9.134], [9.879, 0.986, 4.827], [8.433, 4.021, 7.451], [7.987, 10.48, 1.634], [1.33, 4.688, 1.315], [1.282, 9.0, 5.598], [2.382, 7.389, 9.079], [0.005, 7.88, 0.79], [4.605, 0.597, 8.382], [4.935, 8.48, 3.442], [9.246, 4.532, 3.97], [4.153, 0.154, 5.437], [0.07, 1.786, 1.898], [7.589, 7.12, 1.974], [7.259, 9.53, 8.1], [5.992, 4.6, 3.557], [9.416, 1.556, 9.593], [6.037, 2.838, 0.226], [8.522, 4.611, 0.305], [5.232, 4.429, 6.616], [1.339, 1.863, 7.357], [2.202, 10.291, 2.675], [2.721, 3.149, 4.187], [0.369, 4.59, 9.284], [4.938, 9.285, 0.136], [10.479, 9.578, 8.133]], "O": [[1.584, 6.861, 4.888], [2.673, 5.882, 2.557], [3.171, 4.378, 0.078], [6.447, 1.061, 1.28], [4.194, 7.276, 10.447], [6.01, 10.345, 9.514], [6.561, 2.953, 7.271], [8.906, 7.862, 7.661], [8.481, 10.459, 3.78], [6.155, 5.036, 0.031], [7.327, 4.998, 5.021], [7.954, 4.978, 2.335], [0.797, 0.445, 9.173], [9.597, 2.599, 3.443], [6.244, 0.451, 6.784], [8.883, 6.661, 0.367], [6.599, 8.911, 1.495], [9.159, 5.576, 8.989], [5.142, 3.397, 2.123], [9.794, 8.434, 9.82], [3.413, 1.496, 6.907], [8.525, 1.957, 6.088], [2.009, 3.094, 8.972], [9.484, 0.731, 0.694], [6.195, 2.266, 4.752], [0.398, 0.225, 6.371], [4.478, 2.317, 9.746], [2.851, 9.536, 4.494], [5.611, 10.322, 4.069], [9.319, 8.659, 2.207], [0.453, 0.344, 3.385], [4.117, 9.564, 7.009], [10.19, 2.991, 8.193], [9.653, 5.233, 5.984], [1.636, 0.52, 0.897], [1.029, 6.205, 10.669], [6.403, 8.289, 6.706], [5.584, 6.546, 2.616], [6.81, 5.56, 7.492], [1.522, 5.741, 8.045], [7.921, 7.745, 4.102], [3.857, 9.328, 1.87], [7.179, 7.674, 9.496], [10.48, 3.626, 0.346], [0.12, 5.713, 2.972], [10.119, 8.749, 5.01], [8.845, 0.013, 8.342], [4.542, 7.453, 5.188], [1.504, 8.932, 10.436], [1.619, 3.078, 2.478], [1.345, 3.371, 5.746], [7.871, 2.985, 9.958], [4.215, 7.134, 7.804], [1.309, 8.481, 7.574], [1.214, 8.129, 2.536], [3.367, 10.475, 9.811], [4.268, 4.575, 8.463], [3.456, 1.286, 3.722], [4.253, 4.398, 4.852]], "Si": [[3.468, 3.581, 9.467], [4.768, 8.123, 6.627], [1.426, 6.704, 3.276], [1.821, 10.534, 10.279], [9.06, 8.921, 3.839], [8.769, 7.223, 9.332], [6.909, 1.796, 6.14]]}}, "structure_relaxed_by_dft": {"cubic_cell_side_angstrom": 10.755, "positions_angstrom": {"In": [[4.346, 5.684, 1.168], [5.366, 1.304, 2.934], [7.898, 6.823, 6.057], [0.936, 5.363, 6.156], [5.65, 6.247, 9.139], [9.84, 0.998, 4.832], [8.355, 3.973, 7.468], [7.969, 10.425, 1.648], [1.311, 4.667, 1.318], [1.297, 8.974, 5.595], [2.39, 7.365, 9.068], [0.005, 7.857, 0.807], [4.577, 0.625, 8.334], [4.926, 8.423, 3.423], [9.218, 4.517, 3.988], [4.165, 0.14, 5.405], [0.074, 1.771, 1.905], [7.553, 7.058, 1.986], [7.232, 9.536, 8.053], [6.0, 4.49, 3.545], [9.418, 1.559, 9.572], [6.033, 2.82, 0.188], [8.498, 4.588, 0.293], [5.174, 4.559, 6.584], [1.323, 1.853, 7.333], [2.201, 10.25, 2.674], [2.699, 3.122, 4.193], [0.36, 4.587, 9.244], [4.945, 9.26, 0.12], [10.438, 9.54, 8.116]], "O": [[1.597, 6.841, 4.895], [2.664, 5.86, 2.556], [3.14, 4.368, 0.085], [6.438, 1.037, 1.222], [4.175, 7.248, 10.439], [5.995, 10.355, 9.468], [6.436, 2.983, 7.162], [8.894, 7.856, 7.66], [8.457, 10.42, 3.808], [6.169, 5.016, 0.045], [7.294, 4.987, 5.02], [7.94, 4.909, 2.331], [0.784, 0.448, 9.151], [9.579, 2.592, 3.445], [6.193, 0.479, 6.689], [8.845, 6.642, 0.378], [6.581, 8.858, 1.491], [9.131, 5.577, 8.972], [5.1, 3.365, 2.07], [9.737, 8.452, 9.83], [3.375, 1.49, 6.85], [8.471, 2.013, 6.066], [1.989, 3.084, 8.936], [9.439, 0.741, 0.707], [6.218, 2.273, 4.605], [0.385, 0.212, 6.354], [4.448, 2.307, 9.711], [2.88, 9.458, 4.476], [5.616, 10.275, 4.023], [9.296, 8.638, 2.213], [0.45, 0.318, 3.395], [4.109, 9.518, 6.984], [10.162, 2.987, 8.147], [9.608, 5.229, 5.996], [1.64, 0.535, 0.899], [1.003, 6.185, 10.646], [6.408, 8.272, 6.674], [5.572, 6.483, 2.629], [6.807, 5.561, 7.496], [1.54, 5.726, 8.025], [7.89, 7.703, 4.088], [3.876, 9.345, 1.859], [7.142, 7.684, 9.479], [10.434, 3.582, 0.331], [0.113, 5.7, 2.985], [10.092, 8.657, 5.022], [8.815, 0.045, 8.299], [4.573, 7.375, 5.172], [1.505, 8.901, 10.423], [1.613, 3.062, 2.475], [1.306, 3.354, 5.727], [7.842, 2.99, 9.831], [4.223, 7.09, 7.775], [1.33, 8.465, 7.576], [1.218, 8.112, 2.544], [3.358, 10.433, 9.756], [4.257, 4.581, 8.46], [3.42, 1.258, 3.7], [4.23, 4.368, 4.811]], "Si": [[3.443, 3.577, 9.438], [4.773, 8.082, 6.6], [1.429, 6.685, 3.284], [1.819, 10.502, 10.249], [9.037, 8.879, 3.848], [8.735, 7.221, 9.329], [6.849, 1.838, 6.049]]}}, "run_times": ["r²SCAN response to a field in our DFT code, 4 runs (96 to 99 atoms): 27 to 31 s each on one H100."]}